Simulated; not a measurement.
{"formula": "La5Bi4Sb", "space_group": "I4/m", "property": "optical response and colour of a metal", "method": {"name": "r²SCAN+rVV10", "program": "dft", "known_error": "In our tests on 21 metals, its reflectance near 633 nm missed the measured one by 4 percentage points in the median, but by 19 to 28 in copper, TiN and AuAl₂, and in an earlier test by 38 in VN."}, "notes": ["The spectrum is that of independent particles, without local fields or spin–orbit coupling. The free electrons' damping isn't calculated, but taken as 0.1 eV. The transitions between bands are smeared by 0.1 eV, and their lifetimes, which would smooth peaks and dips, are left out.", "A reflectance is a flat surface's at normal incidence, and the colour is that of its mirror reflection in daylight. They and ε are means over polarisations. The film is free-standing and has that mean ε, and the sunlight is AM1.5G. The sphere is far smaller than the wavelength, and a value for a range is a mean over photon energy. The dip is the lowest clear local minimum from 390 to 750 nm, and its place is only rough.", "r²SCAN+rVV10 misplaces the f levels of La, so the transitions from or to them are unreliable."], "caution": "Some of these results are doubtful; see the notes after them.", "structure": {"cell": {"a": 10.445, "c": 6.606}, "sites": [["La", "2a", 0, 0, 0], ["La", "8h", 0.2026, 0.4008, 0], ["Bi", "8h", 0.0992, 0.6998, 0], ["Sb", "2b", 0, 0, 0.5]], "relaxed_in": "r²SCAN+rVV10", "starting_structure": "a calculated one from the Alexandria database"}, "values": {"unscreened_plasma_energy_of_free_electrons_eV": null, "polarisation_of_plasmon_and_onset": "none, as they are those of the mean ε", "lowest_plasmon_eV": null, "interband_onset_eV": null, "reflectance_percent": {"450 nm": 39, "550 nm": 38, "633 nm": 36, "650 nm": 36}, "permittivity_at_633_nm": {"ε1": 9.9, "ε2": 9.5}, "dip_in_reflectance": {"wavelength_nm": 660, "reflectance_percent": 36}, "interband_ε2": {"0.5 eV": 5.1, "0.75 eV": 12, "1 eV": 12, "1.25 eV": 13, "1.5 eV": 12, "2 eV": 9.6, "3 eV": 11, "5 eV": 10}, "colour_CIELAB": {"L*": 68, "a*": -1, "b*": -1, "C*": 1}, "sunlight_absorbed_by_an_opaque_piece_percent": 60, "daylight_through_a_10_nm_film_percent": 36, "width_of_hyperbolic_range_eV": 0.0, "absorption_of_a_small_sphere_in_water_um2_per_um3": {"400 to 700 nm": 11, "700 to 1350 nm": 4.7}, "mean_interband_ε2_from_800_to_2500_nm": 11}, "ground_state": {"method": "r²SCAN+rVV10", "program": "dft", "energy_above_hull_meV_per_atom": 1, "magnetic_order": "none"}, "notes_on_the_results": {"notes": ["In this method it is a semimetal, whose few free carriers depend on how the Fermi level is smeared. Their plasma energy comes out about 1.1 eV, which is too rough to count as a value, and the plasmon gets none either.", "Up to 8 eV, the mean ε₂ of the transitions between bands has local peaks of 13 at 1.3 eV, 14 at 3.4 eV and 12 at 4.7 eV. It is already over 1 at 0.3 eV, the lowest energy that is looked at, so no onset is given.", "The absorption of a small sphere of it in water has no strong, clear peak between 0.5 and 5 eV, but rises to 49 μm² per μm³ by 5 eV. The sphere's plasmon needs ε₁ near −3.5 and a small ε₂.", "The remaining notes are on the crystal's structure and ground state.", "Spin–orbit coupling takes the ground state's density of states at the Fermi level from 0.07 to 0.16 per eV per atom."]}, "run_times": {"this_property": ["r²SCAN+rVV10 single point with independent-particle optics (10 atoms, 180 k-points, 90-point k-mesh for the optics, 222 bands, k·p interpolation between the k-points): 2.2 min on 4 vCPUs (AMD EPYC)."]}}